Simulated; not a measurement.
{"formula": "Eu2Mo3O12", "space_group": "C2/c", "property": "band gap and magnetic moments under pressure", "method": {"name": "r²SCAN, from cells of slightly less and more volume with the shape and atoms relaxed, at 0 K", "program": "dft", "known_error": "In our tests of r²SCAN on nine mostly stiff crystals without moments, the gap's dE/d ln V was on average 1.0 eV from the measured one and its dE/dP 7 meV per GPa, though a soft crystal's error per GPa can be many times that, and those tests say nothing of a magnet's slopes."}, "notes": ["The remaining notes are on the crystal's structure and ground state.", "r²SCAN puts Eu's filled 4f levels too high, which narrows the gap of a compound of divalent Eu or closes it, and its volume can be 5% too small. It also binds trivalent Eu too weakly, by about 0.6 eV for each Eu atom beyond its usual error, in our test against measurement.", "Beside the open 4f shell of trivalent Ce, Eu or Yb, the gap in r²SCAN usually opens at the 4f levels, and was 4 to 8 times too narrow in our tests on five oxides.", "r²SCAN can choose the wrong magnetic order, or give one to a crystal that really has none."], "caution": "Some of these results are doubtful; see the notes after them.", "values": {"gap_slope_with_pressure_meV_per_GPa": null, "gap_slope_with_log_volume_eV": null, "least_direct_gap_slope_with_log_volume_eV": null, "log_moment_slope_with_log_volume": 0.11, "hydrostatic_bulk_modulus_GPa": 62.4}, "structure": {"cell": {"a": 7.437, "b": 11.438, "c": 11.746, "beta": 108.61}, "sites": [["Eu", "8f", 0.1704, 0.1261, 0.0886], ["Mo", "4e", 0, 0.8762, 0.25], ["Mo", "8f", 0.1628, 0.3755, 0.5748], ["O", "8f", 0.0131, 0.0436, 0.8853], ["O", "8f", 0.0562, 0.291, 0.9545], ["O", "8f", 0.1243, 0.2032, 0.4013], ["O", "8f", 0.1471, 0.4741, 0.457], ["O", "8f", 0.2021, 0.45, 0.7119], ["O", "8f", 0.1993, 0.2136, 0.7807]], "relaxed_in": "r²SCAN", "starting_structure": "a measured one from the Crystallography Open Database"}, "ground_state": {"method": "r²SCAN", "program": "dft", "energy_above_hull_meV_per_atom": 0, "band_gap_eV": 0.57, "magnetic_order": "ferromagnetic", "kind_of_order_is_decided_in_this_method": false}, "notes_on_the_results": {"notes": ["With 2% less and more volume (steps of 0.02 in ln V), and the shape and atoms relaxed, in the same magnetic order, the pressure changes by +1.31 and −1.19 GPa, which is a bulk modulus of 62.4 GPa. Each 1% of volume changes a by 0.08%, b by 0.56% and c by 0.35%, and the angles too.", "The r²SCAN gap changes by +40 meV when squeezed and by −74 meV when stretched. Those make no single slope. The squeezed side alone gives a dE/d ln V of −1.99 eV and the stretched side −3.71, and neither counts as a result.", "The least direct gap changes by +38 meV when squeezed and by −53 meV when stretched. Those make no single slope. The squeezed side alone gives a dE/d ln V of −1.88 eV and the stretched side −2.67, and neither counts as a result.", "The integral of the spin density's size, which is 0.74 μB per atom, changes by −0.21% when squeezed and by +0.24% when stretched, so d ln m/d ln V is 0.11. The net moment doesn't change.", "The remaining notes are on the crystal's structure and ground state.", "Its Eu has a moment of about 6 μB, which marks it as trivalent, or nearly so. The real trivalent ion has no moment in its ground state, since its orbital moment, which is left out here, cancels its spin. r²SCAN also puts its one empty majority-spin 4f level at or just above the Fermi level, which closes any real gap or makes it far too narrow.", "The magnetic order is undecided, since the lowest states are too close to rank with confidence."]}, "run_times": {"this_property": ["r²SCAN relaxation in a fixed cell, 9 runs (34 atoms, 96 k-points, spin-polarised): from 85 s (4 steps) to 4.0 min (5 steps) on 16 vCPUs, summing to 22 min.", "r²SCAN single point with band energies, 3 runs (34 atoms, 96 k-points, bands at 52 k-points, spin-polarised): 51 to 68 s each on 16 vCPUs (AMD EPYC), summing to 2.9 min.", "Together these used 6.6 vCPU-hours."]}}